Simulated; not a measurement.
{"step": "cyclo[C(CH2CH3)(O)CCCHCH]* + O* → cyclo[C(CH2CH3)(O)CCCCH]* + OH*", "face": "Ru(10-15)", "about": "Part of a network of reactions for the thermal atomic layer deposition of Ru on itself. The slab was cut from the crystal at rev-vdW-DF2's lattice (a = 2.711, c = 4.276 Å), and is 7.2 Å thick, with its lowest 50% of atoms held. It has narrow (0001) terraces, between steps of both close-packed sorts. In rev-vdW-DF2's tests of this slab with Cl, CO and an adatom, a finer k-mesh than the energies' moved an energy of adsorption by up to 0.01 eV (0.6%), a wider cell (where the site was the same) by 0.01 eV (0.6%), and more held layers by 0.13 eV (7.0%), where the percentages are of those energies' mean size.", "method": "Plane-wave PAW DFT in our DFT code. rev-vdW-DF2 made the structures and vibrations, from starts that learned potentials proposed, and r²SCAN+rVV10, optB88-vdW and RPBE are single points on those structures. optB88-vdW is close kin to rev-vdW-DF2, so their agreement shows little, and RPBE has no dispersion, so it binds large fragments too weakly. A star marks what is adsorbed. Each fragment is alone in its cell on a clean face, where a film that grows is crowded and rough. Energies are electronic, with no zero-point energy unless they say so. The slab is Ru80, with its lowest 40 atoms held, in a cell of 1.35 nm² by 25 Å, with a dipole correction. Its k-mesh is 2×2 shifted for structures and 3×3 for energies, which are extrapolated from a Gaussian smearing of 0.2 eV. Each energy had a search for lower electronic states. rev-vdW-DF2's also tested for a magnet, and the other methods have spin only where it found one. Wavenumbers are with the slab held still, so by the reduced mass the stretch of a bond to one of its atoms is too low, by up to about half where that atom is much the lighter. Reactants and products are each at their lowest found, and apart, from runs that aren't among those timed here. Atoms count as bonded within 1.22 times the sum of their covalent radii plus 0.1 Å, and hollows of different stacking aren't told apart.", "search": "The learned potential PET-MAD began 18 scans and 40 guesses with the bonds half made, and refined the lowest, which it also tried at 24 other places. Another learned potential climbed from 32 copies of the lowest tops. DFT tried 3 of the lowest paths, and a lower one may exist. Moves between sites and conformers are taken to be faster than the step. One calculator jumped between all these structures, which is the likely cause of any warning on its trajectory's energy.", "known_errors": ["Against 15 barriers of small molecules on Ru, Rh, Ir and NiAl, derived from measurements (three are those of functionals that match molecular beams, one of them RPBE), the mean absolute error was 0.41 eV (46% of the mean size) in rev-vdW-DF2, 0.50 (55%) in r²SCAN+rVV10, 0.35 (39%) in optB88-vdW and 0.16 (18%) in RPBE. On average rev-vdW-DF2 put the 7 from the gas 0.56 eV (77%) too low, the 5 splittings on the surface 0.29 eV (31%) too low and the 3 recombinations 0.28 eV (22%) too high. In rev-vdW-DF2, 29 differences between them of over 0.2 eV (0.87 on average) were 58% off, and 86% had the right sign. So rev-vdW-DF2 missed our pass mark (0.2 eV and 25%, with differences under 50% off and 85% right in sign). RPBE met it. Trends between faces are barely tested. No measured case had a halogen, a precursor or a large ligand, or was on Mo or a silicide.", "A random 162 steps were searched again on PET-MAD alone, about three times as hard and from another seed. In rev-vdW-DF2 its top was over 0.1 eV lower (about 14% of a typical barrier) in 24, and that much higher in 11. Only 10 of the lower ones were converged saddles that lead to the products, and those were at most 0.5 eV lower.", "As a test of the program alone, VASP made r²SCAN+rVV10 single points on the same structures for 1099 steps of smaller fragments without spin. Its barriers differed from our DFT code's by a mean 0.004 eV (0.6% of their mean size), and by at most 0.03."], "outcome": "The top is a saddle that was converged on DFT's forces, with a negative curvature along its mode. DFT relaxations from its two sides gave the structures before and after it. Those could stop at 0.05 eV/Å, so either may be a shelf and no true minimum.", "top_above_the_reactants_eV": {"rev-vdW-DF2": 1.81, "r²SCAN+rVV10": 1.9, "optB88-vdW": 1.9, "RPBE": 1.84, "range": "0.09 eV, 5% of their mean size (0.09 eV without RPBE)"}, "reaction_energy_eV": {"rev-vdW-DF2": 0.43, "r²SCAN+rVV10": 0.42, "optB88-vdW": 0.5, "RPBE": 0.42, "range": "0.08 eV, 18% of their mean size (0.08 eV without RPBE)", "signs": "agree"}, "rates": {"about": "By transition-state theory, at kT/h over the highest in free energy of the top and the two sides, with no tunnelling, diffusion or count of equivalent paths. Where two fragments meet, a constant is per site, and is to be multiplied by both coverages. The adsorbate's atoms vibrate harmonically on a rigid slab, with imaginary modes and those under 50 cm⁻¹ raised to that, which understates the entropy of what is loosely bound.", "°C": [200, 300, 400], "forward": {"rev-vdW-DF2_zero_point_change_to_the_top_eV": -0.19, "rev-vdW-DF2_prefactor_over_the_top_at_300_°C_per_s": "1.3e+13", "log10_rate_constant_per_s": {"rev-vdW-DF2": [-4.1, -1.0, 1.1], "r²SCAN+rVV10": [-5.2, -1.9, 0.4], "optB88-vdW": [-5.1, -1.8, 0.5], "RPBE": [-4.5, -1.4, 0.9], "range": [1.1, 0.9, 0.7], "range_without_RPBE": [1.1, 0.9, 0.7]}}, "backward": {"rev-vdW-DF2_zero_point_change_to_the_top_eV": -0.15, "rev-vdW-DF2_prefactor_over_the_top_at_300_°C_per_s": "5.4e+12", "log10_rate_constant_per_s": {"rev-vdW-DF2": [-0.3, 2.0, 3.6], "r²SCAN+rVV10": [-1.5, 1.0, 2.8], "optB88-vdW": [-0.5, 1.8, 3.5], "RPBE": [-0.8, 1.6, 3.3], "range": [1.2, 1.0, 0.8], "range_without_RPBE": [1.2, 1.0, 0.8]}}}, "in_rev-vdW-DF2": {"apart": {"cyclo[C(CH2CH3)(O)CCCHCH]*": "O to 2 Ru; C to 2 Ru (×2); C to 1 Ru (×2)", "O*": "O to 2 Ru", "cyclo[C(CH2CH3)(O)CCCCH]*": "O to 2 Ru; C to 3 Ru (×2); C to 2 Ru; C to 1 Ru", "OH*": "O to 2 Ru"}, "along_the_path": {"before": {"eV_against_the_top_on_the_structures_mesh": -1.53, "parting_C12–H13_Å": 1.1, "forming_H13–O16_Å": 2.67, "bonded": "O to 2 Ru (×2); C to 2 Ru (×2); C to 1 Ru (×2)"}, "top": {"eV_against_the_top_on_the_structures_mesh": 0.0, "parting_C12–H13_Å": 1.53, "forming_H13–O16_Å": 1.25, "bonded": "O to 2 Ru (×2); C to 3 Ru (×2); C to 2 Ru; H to 1 Ru; C to 1 Ru"}, "after": {"eV_against_the_top_on_the_structures_mesh": -1.24, "parting_C12–H13_Å": 3.14, "forming_H13–O16_Å": 0.98, "bonded": "O to 2 Ru (×2); C to 3 Ru (×2); C to 2 Ru; C to 1 Ru"}}, "at_the_top": {"bonds_to_the_slab_Å": {"O9–Ru(s)": [2.04, 2.27], "C10–Ru(s)": [2.08, 2.12, 2.37], "C11–Ru(s)": [2.13, 2.14, 2.28], "C12–Ru(s)": [2.25, 2.32], "H13–Ru(s)": [1.98], "C14–Ru(s)": [2.13], "O16–Ru(s)": [2.01, 2.06]}, "own_bonds_Å": {"C1–C5": 1.53, "C5–C8": 1.53, "C8–O9": 1.48, "C8–C10": 1.54, "C10–C11": 1.48, "C11–C12": 1.48, "C8–C14": 1.54, "C12–C14": 1.46, "H13–O16": 1.25}, "bader_charge_e": -2.11, "bader_charges_e": {"C1": 0.02, "C5": 0.06, "C8": 0.43, "O9": -0.93, "C10": -0.36, "C11": -0.4, "C12": -0.33, "C14": -0.15, "O16": -0.94}, "work_function_eV": {"clean": 4.87, "with_it": 4.76}, "d_band_centre_of_the_bonded_atoms_when_clean_eV": -1.44, "largest_move_of_a_slab_atom_Å": 0.16, "wavenumbers_cm-1": "1763i 81 99 141 151 181 196 237 273 274 297 339 381 432 465 486 502 555 577 616 706 767 787 801 836 880 931 953 978 990 1042 1103 1120 1131 1217 1253 1293 1362 1368 1420 1444 1450 2926 2940 2965 3002 3017 3033", "structure_Å": "C1 0.00 0.00 3.41; H2 -0.70 -0.56 2.77; H3 0.82 -0.68 3.69; H4 -0.53 0.28 4.33; C5 0.52 1.25 2.70; H6 1.18 1.83 3.35; H7 -0.32 1.91 2.42; C8 1.29 0.94 1.41; O9 1.60 2.25 0.80; C10 0.50 0.12 0.38; C11 1.17 -1.19 0.17; C12 2.39 -1.25 1.02; H13 2.79 -2.65 1.50; C14 2.54 0.06 1.64; H15 3.14 0.21 2.54; O16 3.46 -3.71 1.39; Ru(s) 1.03 2.71 -1.36; Ru(s) 3.32 2.89 -0.11; Ru(s) 1.38 0.05 -1.55; Ru(s) -0.77 -1.60 -0.63; Ru(s) -1.02 1.06 -0.69; Ru(s) 1.65 -2.68 -1.48; Ru(s) 3.96 -2.43 -0.08; Ru(s) 3.72 0.27 -0.12; Ru(s) 4.18 -5.00 -0.04"}}, "run_times": ["a search for a fragment's poses with the learned potential PET-MAD (95 atoms): 651 s on 16 vCPUs (AMD EPYC).", "a search for a step's saddles with the learned potential PET-MAD (96 atoms): 1,455 s on 16 vCPUs (AMD EPYC).", "rev-vdW-DF2 search for a saddle and its ends in our DFT code, with the learned potential PET-MAD choosing the steps (96 atoms): 2,206 s on 16 vCPUs (Intel Xeon).", "rev-vdW-DF2 relaxation of a slab in our DFT code (80 atoms): 45 s on 16 vCPUs (AMD EPYC).", "rev-vdW-DF2 single point on a slab in our DFT code, with a search for lower electronic states, 3 runs (80 to 96 atoms): 31 to 691 s each on 16 vCPUs (AMD EPYC, Intel Xeon).", "r²SCAN+rVV10 single point on a slab in our DFT code, with a search for lower electronic states, 2 runs (80 to 96 atoms): 170 to 362 s each on 16 vCPUs (AMD EPYC, Intel Xeon).", "optB88-vdW single point on a slab in our DFT code, with a search for lower electronic states, 2 runs (80 to 96 atoms): 45 to 67 s each on 16 vCPUs (AMD EPYC).", "RPBE single point on a slab in our DFT code, with a search for lower electronic states, 2 runs (80 to 96 atoms): 39 to 59 s each on 16 vCPUs (AMD EPYC).", "searches for saddles and their ends with a learned potential, and not DFT (96 atoms): 27 s on one shared H100.", "rev-vdW-DF2 force constants of an adsorbate by finite differences in our DFT code, 3 runs (96 atoms): 683 to 944 s each on 16 vCPUs (AMD EPYC)."]}